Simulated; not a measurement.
{"formula": "CaNi2Ga", "space_group": "R-3m", "property": "electric field gradients and quadrupole couplings", "method": {"name": "r²SCAN", "program": "our DFT code", "known_error": "In our tests on 74 crystals, 83 quadrupole couplings of various elements lay typically 10% from the measured ones, and within 25% four times in five, though small ones can be far off."}, "notes": ["The gradients are for atoms at rest. Vzz is the tensor's principal value of largest size. A coupling is the size of eQVzz/h, for the isotope's tabulated quadrupole moment Q (Stone, IAEA, INDC(NDS)-0833, 2021).", "The gradient at Ni is less sure than the known error says. In our repeats of gradients over 0.3 × 10²¹ V/m² that passed our other checks, our DFT code's and VASP's sizes differed by over a quarter at 17 of 48 sites of Ni and 12 of 44 of Ir, against 4% of all others."], "caution": "Some of these results are doubtful; see the notes after them.", "values": {"sites": {"Ca": {"Vzz_1e21_V_per_m2": -4.36, "asymmetry": 0.0, "isotope": "43Ca", "quadrupole_coupling_size_MHz": 4.3, "highest_NQR_line_MHz": 0.922}, "Ni": {"Vzz_1e21_V_per_m2": 3.6, "asymmetry": 0.0, "isotope": "61Ni", "quadrupole_coupling_size_MHz": 14.1, "highest_NQR_line_MHz": 7.05}, "Ga": {"Vzz_1e21_V_per_m2": 13.3, "asymmetry": 0.0, "Vzz_axis": "along c", "isotope": "69Ga", "quadrupole_coupling_size_MHz": 54.8, "highest_NQR_line_MHz": 27.4}}}, "structure": {"cell": {"a": 4.1, "c": 14.702}, "sites": [["Ca", "3a", 0, 0, 0], ["Ni", "6c", 0, 0, 0.1875], ["Ga", "3b", 0, 0, 0.5]], "relaxed_in": "r²SCAN", "starting_structure": "a calculated one from the Alexandria database"}, "ground_state": {"method": "r²SCAN", "program": "our DFT code", "energy_above_hull_meV_per_atom": 8, "magnetic_order": "none"}, "notes_on_the_results": {"notes": ["By Löwdin's projections, Ga's p orbital along the axis of Vzz holds 0.90 electrons, and the two across it 0.96 each on average. These counts move charge from anions to cations, so they compare only between sites with like neighbours, and to about 0.03 electron. In our tests an imbalance of under 0.2 electron followed the gradient poorly.", "At Ca and Ni, a coarser mesh of k-points may change the gradient by up to a quarter, or by 0.04 × 10²¹ V/m² where it is small.", "The remaining notes are on the crystal's structure and ground state.", "Another structure of this formula, one built by analogy with a form of CaNi₂Cu, in space group R-3m too but with its atoms arranged differently, lies 8 meV per atom below the crystal."]}, "run_times": {"this_property": ["Our DFT code, r²SCAN single point with electric field gradients (4 atoms, 15,680 k-points): 14 s on 16 vCPUs (AMD EPYC).", "Our DFT code, r²SCAN single point with electric field gradients (4 atoms, 5,600 k-points): 26 s on 4 vCPUs (AMD EPYC).", "Our DFT code, r²SCAN single point (4 atoms, 3,584 k-points): 22 s on 4 vCPUs (AMD EPYC).", "Together these used 6.9 vCPU-minutes."]}}